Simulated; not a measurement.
{"material": "amorphous SiO₂/largely crystalline HfO₂ with an oxide layer of 75% Ga and 25% Mo", "family": "dipole layers between amorphous silica and largely crystalline hafnia", "design": {"dopant": "Mo", "codopant": "Ga", "share": 75}, "added_cations_1e14_per_cm2": {"Ga": 5.44, "Mo": 1.81}, "method": "Learned potentials made this structure. NEP89 quenched the two films, and PET-MAD relaxed them, and then, with every mass set to 25 u, melted the middle of the stack at 5000 K, held it at 3200 K for 4.5 ps, cooled it to 1400 K in 9 ps and then to 100 K, and relaxed it. r²SCAN at 500 eV (PAW, Γ point, dipole correction) then relaxed it for up to 12 steps, towards 0.12 eV/Å. Atoms tagged 0 stayed where the potentials put them, and those tagged 2 moved as one body. The undoped stacks' and crystalline oxides' values were calculated beforehand in the DFT code, with the same PAW files. A threshold shift is the vacuum step of a blank, which is the same stack with a layer of HfO₂, less this stack's.", "check_against_measurements": "This method missed its check: for six elements, differences between mean shifts were 0.32 V off, where 0.25 was allowed and predicting no change gives 0.44. That supports a large change's direction, and not its size. The other quantities are unchecked. No measured shift was compared for Ga. No measured shift was compared for Mo.", "limits": "There is no silicon channel, gate metal or fixed charge, and the layer was put at the interface by hand. The potentials have no explicit long-range electrostatics. PET-MAD's energies favour large dipoles more than r²SCAN's do, so it probably exaggerates differences between layers. The slab's free faces can set its gap. The melt's height is fixed by an assumed volume for each oxide, which the added thickness mostly repeats.", "note": "This is one small glass. Its step scatters from glass to glass by 0.6 to 1.2 V, depending on the layer, so only the mean of many is a prediction. A state's shares are as the DFT code divides it among the atoms, and another division would give other shares.", "zero_of_the_shifts": "The blank only adds HfO₂ to HfO₂, which should shift nothing, yet its vacuum step lies 0.26 ± 0.05 V from that of the stack with no layer, for an unknown cause. So the zero of these shifts is unsure by about that much, and those from the blank were mostly more negative than the measured ones.", "threshold_shift_of_all_cells_V": {"mean": 0.204, "standard_error": 0.068, "cells": 126, "mean_from_the_stack_with_no_layer": 0.467}, "r2SCAN": {"vacuum_step_hafnia_less_silica_eV": -3.068, "slab_gap_eV": 1.38, "highest_filled_state_shares": {"O": 0.95, "Si": 0.05, "Hf": 0.0, "Mo": 0.0, "Ga": 0.0}, "lowest_empty_state_shares": {"O": 0.38, "Si": 0.01, "Hf": 0.01, "Mo": 0.57, "Ga": 0.02}, "threshold_shift_V": 1.408, "largest_force_left_eV_per_angstrom": 0.091, "dopants": {"Ga": {"effective_coordination_number": 3.69, "oxygen_bond_angstrom": 1.84, "share_of_its_oxygens_on_Si": 0.2, "share_of_its_oxygens_on_Hf": 0.65}, "Mo": {"effective_coordination_number": 4.1, "oxygen_bond_angstrom": 1.796, "share_of_its_oxygens_on_Si": 0.22, "share_of_its_oxygens_on_Hf": 0.33}}, "Si_O_Si_bridges": 45, "oxygens_on_one_Si": 7, "O_O_bonds": 0}, "structure_from_the_learned_potentials": {"cell_angstrom": [10.5, 10.5, 29.0], "elements": "O O O O O O Si O O O O Si O Si O O O O O O Si Si O O O Si O O Si Si O O Si O O O Si Si O O O Si O Si O Si O O O O O Si Si Si O O Si Si O Si O Si O Si O O O Si O O O Si O Hf Hf O O Hf O Hf Hf O O Hf O O Hf O O O O O Hf Hf Hf O O O O O O Hf O Hf O O O Hf O Hf O Hf Hf Hf O O Hf O O O O O O Hf O O O O O O O O Hf O O O Hf Hf O O Hf Hf O O O O O Mo O O Ga O Ga Mo Ga O O O O O O O O Ga O Ga Ga", "tags": "01110010100100101010101110010100001011001011010001100111001001001101110112221122112222222111111122212222122211122111112121111222112112212122211111111111111111111111111", "positions_angstrom": [[5.513, 0.102, 5.45], [9.577, 0.54, 9.599], [10.314, 6.309, 12.278], [6.297, 7.521, 10.357], [1.048, 9.253, 6.214], [4.401, 6.578, 8.339], [4.346, 3.35, 9.552], [0.268, 1.223, 5.409], [5.508, 0.702, 12.47], [9.171, 1.807, 7.396], [7.974, 6.078, 5.281], [5.888, 10.117, 13.564], [6.774, 4.021, 6.26], [9.333, 6.546, 8.023], [7.844, 1.381, 11.488], [2.059, 8.61, 8.528], [7.822, 6.743, 12.134], [5.366, 3.629, 8.341], [9.65, 6.453, 9.635], [2.837, 3.448, 8.901], [5.081, 7.737, 9.297], [8.251, 4.642, 6.06], [4.294, 4.499, 10.695], [6.287, 8.723, 12.825], [7.274, 7.298, 17.437], [6.03, 10.327, 8.464], [4.247, 4.987, 6.297], [6.37, 0.24, 9.972], [10.263, 1.562, 8.548], [2.333, 8.626, 10.104], [8.074, 7.434, 7.468], [4.642, 2.486, 6.042], [9.298, 1.867, 5.775], [9.106, 3.44, 5.338], [10.288, 0.446, 12.01], [2.879, 0.58, 5.949], [6.161, 1.552, 11.2], [0.361, 6.246, 10.737], [4.71, 0.629, 7.924], [7.489, 8.835, 5.354], [2.202, 0.624, 13.115], [4.408, 0.924, 6.334], [1.425, 7.44, 10.7], [1.356, 0.709, 11.674], [7.22, 0.104, 7.411], [4.926, 4.119, 12.169], [5.75, 8.758, 8.227], [9.016, 5.047, 7.449], [2.831, 7.26, 6.393], [1.676, 2.212, 11.093], [1.939, 10.063, 10.712], [1.318, 0.357, 6.33], [1.547, 7.996, 7.12], [1.539, 3.392, 9.935], [5.212, 5.63, 12.731], [1.168, 4.845, 10.563], [7.268, 7.373, 6.035], [4.265, 6.544, 6.717], [1.54, 0.413, 17.716], [5.257, 3.793, 6.728], [1.049, 0.831, 7.867], [8.948, 6.216, 13.113], [5.643, 7.14, 6.074], [7.098, 10.354, 5.799], [4.775, 2.003, 10.31], [3.913, 8.335, 10.241], [0.276, 7.023, 7.403], [8.927, 0.269, 11.071], [2.357, 6.676, 17.198], [0.205, 2.984, 9.131], [8.124, 0.929, 5.137], [7.179, 8.125, 11.576], [8.822, 5.2, 16.476], [0.457, 1.904, 23.432], [0.458, 7.159, 23.43], [5.71, 3.057, 23.854], [8.702, 1.534, 18.485], [4.128, 0.654, 19.744], [9.211, 8.309, 23.855], [9.208, 9.744, 22.326], [0.502, 0.44, 19.46], [9.245, 10.06, 20.189], [2.202, 8.307, 23.856], [7.457, 7.16, 23.435], [7.457, 0.655, 21.846], [3.956, 0.655, 21.844], [2.207, 4.493, 22.333], [5.708, 8.308, 23.863], [9.208, 5.866, 23.804], [4.185, 10.182, 17.873], [5.91, 1.811, 19.534], [4.952, 5.548, 18.136], [5.246, 3.482, 18.295], [4.041, 5.94, 16.27], [5.656, 0.345, 16.315], [6.782, 10.0, 17.797], [7.461, 3.381, 22.039], [3.957, 5.906, 21.848], [0.46, 5.898, 21.851], [9.028, 2.743, 15.739], [0.459, 3.372, 22.041], [3.957, 7.157, 23.435], [5.704, 0.617, 23.8], [2.206, 9.742, 22.325], [2.99, 1.632, 15.591], [0.457, 8.622, 22.032], [2.21, 5.864, 23.805], [5.709, 4.497, 22.329], [5.584, 4.535, 20.241], [2.462, 8.887, 17.498], [2.271, 10.309, 20.226], [5.707, 9.745, 22.331], [9.211, 4.495, 22.332], [7.43, 5.649, 19.706], [3.603, 7.908, 19.176], [0.826, 2.432, 19.157], [2.225, 2.367, 17.248], [5.685, 9.803, 20.159], [2.205, 3.054, 23.862], [0.371, 5.588, 15.107], [3.958, 3.38, 22.044], [3.679, 3.917, 16.884], [3.553, 2.33, 18.827], [4.002, 6.074, 19.809], [6.151, 5.61, 15.529], [9.206, 0.614, 23.799], [3.958, 8.628, 22.046], [0.457, 0.648, 21.847], [5.948, 7.077, 19.909], [0.828, 3.727, 16.664], [7.456, 5.907, 21.851], [2.229, 4.87, 20.183], [0.062, 7.196, 19.901], [9.208, 3.056, 23.859], [5.706, 5.866, 23.803], [2.041, 9.093, 15.645], [7.458, 1.911, 23.428], [5.55, 8.39, 18.43], [7.456, 8.629, 22.044], [2.206, 0.612, 23.797], [3.956, 1.907, 23.429], [7.452, 0.46, 19.587], [0.759, 8.637, 18.769], [7.266, 4.155, 18.238], [9.238, 4.554, 20.271], [4.576, 10.044, 14.603], [3.159, 8.322, 12.815], [10.147, 3.914, 14.902], [3.786, 3.417, 13.109], [8.583, 7.088, 14.527], [8.02, 2.73, 17.302], [4.628, 7.913, 16.701], [2.83, 9.542, 14.099], [7.66, 6.372, 15.976], [0.954, 5.604, 16.868], [8.356, 9.216, 11.232], [0.843, 2.996, 14.021], [8.703, 7.239, 19.755], [6.184, 2.206, 16.828], [6.201, 3.146, 11.944], [6.893, 0.028, 14.802], [8.918, 4.652, 13.685], [0.253, 5.711, 18.569], [3.866, 6.737, 13.116], [3.178, 5.96, 14.574], [2.738, 2.264, 13.908], [0.484, 4.129, 19.672]]}, "structure_after_r2SCAN": {"cell_angstrom": [10.5, 10.5, 29.0], "elements": "O O O O O O Si O O O O Si O Si O O O O O O Si Si O O O Si O O Si Si O O Si O O O Si Si O O O Si O Si O Si O O O O O Si Si Si O O Si Si O Si O Si O Si O O O Si O O O Si O Hf Hf O O Hf O Hf Hf O O Hf O O Hf O O O O O Hf Hf Hf O O O O O O Hf O Hf O O O Hf O Hf O Hf Hf Hf O O Hf O O O O O O Hf O O O O O O O O Hf O O O Hf Hf O O Hf Hf O O O O O Mo O O Ga O Ga Mo Ga O O O O O O O O Ga O Ga Ga", "tags": "01110010100100101010101110010100001011001011010001100111001001001101110112221122112222222111111122212222122211122111112121111222112112212122211111111111111111111111111", "positions_angstrom": [[5.513, 0.102, 5.45], [9.592, 0.547, 9.613], [10.401, 6.355, 12.248], [6.326, 7.488, 10.337], [1.048, 9.253, 6.214], [4.401, 6.578, 8.339], [4.35, 3.339, 9.542], [0.268, 1.223, 5.409], [5.489, 0.67, 12.43], [9.171, 1.807, 7.396], [7.974, 6.078, 5.281], [5.96, 10.099, 13.501], [6.774, 4.021, 6.26], [9.333, 6.546, 8.023], [7.859, 1.296, 11.543], [2.059, 8.61, 8.528], [7.866, 6.69, 12.096], [5.366, 3.629, 8.341], [9.675, 6.45, 9.636], [2.837, 3.448, 8.901], [5.103, 7.725, 9.283], [8.251, 4.642, 6.06], [4.332, 4.497, 10.682], [6.374, 8.694, 12.8], [7.5, 7.38, 17.33], [6.03, 10.327, 8.464], [4.247, 4.987, 6.297], [6.394, 0.255, 9.96], [10.263, 1.562, 8.548], [2.377, 8.619, 10.086], [8.074, 7.434, 7.468], [4.642, 2.486, 6.042], [9.298, 1.867, 5.775], [9.106, 3.44, 5.338], [10.331, 0.403, 12.02], [2.879, 0.58, 5.949], [6.182, 1.526, 11.178], [0.416, 6.241, 10.696], [4.71, 0.629, 7.924], [7.489, 8.835, 5.354], [2.261, 0.592, 13.103], [4.408, 0.924, 6.334], [1.509, 7.402, 10.674], [1.39, 0.686, 11.666], [7.22, 0.104, 7.411], [5.014, 4.109, 12.124], [5.75, 8.758, 8.227], [9.016, 5.047, 7.449], [2.831, 7.26, 6.393], [1.707, 2.197, 11.107], [1.97, 10.044, 10.711], [1.318, 0.357, 6.33], [1.547, 7.996, 7.12], [1.547, 3.373, 9.933], [5.324, 5.614, 12.69], [1.185, 4.819, 10.573], [7.268, 7.373, 6.035], [4.265, 6.544, 6.717], [1.778, 0.448, 17.657], [5.257, 3.793, 6.728], [1.049, 0.831, 7.867], [9.036, 6.218, 13.045], [5.643, 7.14, 6.074], [7.098, 10.354, 5.799], [4.769, 1.999, 10.319], [3.958, 8.351, 10.232], [0.276, 7.023, 7.403], [8.966, 0.233, 11.078], [2.588, 6.678, 17.188], [0.204, 2.973, 9.153], [8.124, 0.929, 5.137], [7.237, 8.082, 11.532], [8.966, 5.192, 16.397], [0.697, 1.992, 23.361], [0.698, 7.246, 23.359], [5.95, 3.145, 23.783], [8.91, 1.622, 18.411], [4.348, 0.683, 19.663], [9.451, 8.396, 23.784], [9.448, 9.832, 22.255], [0.727, 0.484, 19.39], [9.462, 10.144, 20.122], [2.442, 8.394, 23.785], [7.697, 7.248, 23.364], [7.697, 0.742, 21.775], [4.197, 0.742, 21.772], [2.448, 4.581, 22.262], [5.948, 8.396, 23.792], [9.448, 5.954, 23.733], [4.392, 10.222, 17.79], [6.123, 1.86, 19.492], [5.127, 5.557, 18.081], [5.455, 3.513, 18.25], [4.249, 5.944, 16.196], [5.807, 0.435, 16.212], [6.973, 10.095, 17.687], [7.701, 3.468, 21.968], [4.198, 5.994, 21.777], [0.701, 5.985, 21.78], [9.244, 2.739, 15.674], [0.699, 3.459, 21.97], [4.197, 7.244, 23.364], [5.945, 0.704, 23.729], [2.446, 9.829, 22.254], [3.242, 1.638, 15.527], [0.697, 8.709, 21.961], [2.45, 5.952, 23.734], [5.949, 4.585, 22.258], [5.826, 4.613, 20.184], [2.674, 8.907, 17.432], [2.499, 10.368, 20.167], [5.947, 9.833, 22.26], [9.451, 4.583, 22.261], [7.666, 5.706, 19.636], [3.844, 7.985, 19.134], [1.066, 2.468, 19.112], [2.454, 2.392, 17.16], [5.924, 9.858, 20.085], [2.446, 3.141, 23.79], [0.554, 5.593, 15.054], [4.198, 3.467, 21.973], [3.896, 3.932, 16.816], [3.779, 2.352, 18.752], [4.224, 6.15, 19.729], [6.316, 5.652, 15.468], [9.446, 0.702, 23.728], [4.198, 8.716, 21.975], [0.697, 0.735, 21.776], [6.195, 7.13, 19.782], [1.034, 3.733, 16.602], [7.696, 5.995, 21.78], [2.44, 4.951, 20.112], [0.313, 7.193, 19.808], [9.448, 3.144, 23.788], [5.946, 5.954, 23.732], [2.172, 9.074, 15.605], [7.698, 1.998, 23.357], [5.782, 8.456, 18.325], [7.697, 8.716, 21.973], [2.446, 0.699, 23.726], [4.196, 1.994, 23.358], [7.677, 0.529, 19.483], [0.995, 8.671, 18.735], [7.479, 4.205, 18.196], [9.481, 4.613, 20.202], [4.69, 9.99, 14.577], [3.243, 8.288, 12.779], [10.314, 3.934, 14.827], [3.903, 3.434, 13.111], [8.744, 7.116, 14.452], [8.223, 2.807, 17.214], [4.814, 7.926, 16.653], [2.938, 9.516, 14.043], [7.838, 6.398, 15.896], [1.205, 5.606, 16.775], [8.418, 9.164, 11.19], [1.01, 3.002, 13.965], [8.96, 7.288, 19.681], [6.391, 2.286, 16.751], [6.272, 3.119, 11.891], [6.996, 0.092, 14.691], [9.056, 4.66, 13.633], [0.463, 5.725, 18.462], [3.982, 6.722, 13.053], [3.306, 6.001, 14.551], [2.88, 2.22, 13.83], [0.711, 4.17, 19.574]]}, "run_times": ["melt and quench of 2 cells with the learned potential PET-MAD, 64 runs (167 atoms): 2,276 to 6,122 s each on 4 vCPUs (AMD EPYC, Intel Xeon).", "r²SCAN relaxation, 128 runs (167 atoms): 87 to 890 s each on 16 vCPUs (AMD EPYC, Intel Xeon).", "HSE06 single point, 4 runs (167 atoms): 673 to 1,024 s each on 16 vCPUs (AMD EPYC, Intel Xeon)."]}